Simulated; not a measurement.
{"series": "addition to dangling bonds, as the face changes (reaction: GeCl₂(g) → GeCl₂*; crystal: Si; cover of the other sites: H)", "what_changes": "the face", "about": "These values are gathered from the members' own records, and the series may have further members that aren't given here. A pair of members is compared in the methods that have both. The methods disagree on it if two put it in opposite orders, each by more than any stated margin, and it's otherwise too close to tell if one is within that margin. Signs are counted likewise. A percentage is null where the mean size is within the margin. Agreement between methods doesn't show that they're right.", "quantities": [{"quantity": "the saddle's energy from the gas, in eV", "methods_and_checks": [{"for": ["(001)-2×1 with rebonded SB steps, at two neighbouring rebonded atoms at a step's foot (bare Si and bare Si)", "(001)-2×1 with unrebonded SB steps, at two neighbouring atoms of a step's edge (bare Si and bare Si)"], "about": "Plane-wave PAW DFT on slabs in the DFT code, with no zero-point terms. A learned potential proposed the structures, r²SCAN+rVV10 converged them, and any other method is a single point on those. This sort of step missed our check against measurements. Against the measured activation energy of acetylene's sticking on Si(001), with zero-point terms added and the lowest of our mechanisms, r²SCAN+rVV10 was 0.50 eV too low (311% of its size). On the same structures the error was 0.48 eV (302%) in HSE06-D3(BJ), 0.41 eV (255%) in rev-vdW-DF2, 0.01 eV (6%) in RPBE. An apparent activation energy of sticking is only a rough measure of the saddle's energy from the gas. RPBE has no dispersion term, so can put a state that dispersion binds, as it does a large adsorbed molecule, far too high. The methods' agreement is therefore also counted without it."}, {"for": ["(001)-2×1, at the two atoms of one dimer (bare Si and bare Si)", "(110), at two bonded surface atoms (bare Si and bare Si)"], "about": "Plane-wave PAW DFT on slabs in the DFT code, with no zero-point terms. A learned potential proposed the structures, r²SCAN+rVV10 converged them, and any other method is a single point on those. This sort of step missed our check against measurements. Against the measured activation energy of acetylene's sticking on Si(001), with zero-point terms added and the lowest of our mechanisms, r²SCAN+rVV10 was 0.50 eV too low (311% of its size). On the same structures the error was 0.48 eV (302%) in HSE06-D3(BJ), 0.41 eV (255%) in rev-vdW-DF2, 0.01 eV (6%) in RPBE. An apparent activation energy of sticking is only a rough measure of the saddle's energy from the gas. RPBE has no dispersion term, so can put a state that dispersion binds, as it does a large adsorbed molecule, far too high. The methods' agreement is therefore also counted without it. A value “on a cluster” is a hybrid's on the slab, corrected to the named method on a cluster that is cut from it, and so isn't independent of that hybrid's."}], "members": [{"member": "(001)-2×1 with rebonded SB steps, at two neighbouring rebonded atoms at a step's foot (bare Si and bare Si)", "note": "The path rises with no saddle."}, {"member": "(001)-2×1 with unrebonded SB steps, at two neighbouring atoms of a step's edge (bare Si and bare Si)", "note": "A path with no barrier was found."}, {"member": "(001)-2×1, at the two atoms of one dimer (bare Si and bare Si)", "note": "Its own record lists a doubt. In its adsorbed state a bond of the gas is already over 20% longer.", "r²SCAN+rVV10": -1.02, "HSE06-D3(BJ)": -1.04, "rev-vdW-DF2": -0.85, "RPBE": -0.25, "ωB97M-V on a cluster": -0.81}, {"member": "(110), at two bonded surface atoms (bare Si and bare Si)", "note": "Its own record lists a doubt. Its barrier counts from a state that already has one of the new bonds, so its saddle is only the later part's.", "r²SCAN+rVV10": -0.87, "CCSD(T) on a cluster": -0.72, "HSE06-D3(BJ)": -0.94, "rev-vdW-DF2": -0.74, "RPBE": -0.19, "ωB97M-V on a cluster": -0.7}], "agreement": {"margin": 0.03, "all methods but RPBE and ωB97M-V on a cluster and CCSD(T) on a cluster": {"on_each_member's_sign": {"agree": 2, "disagree": 0}, "on_each_pair's_order": {"agree": 1, "disagree": 0}}, "all methods": {"on_each_member's_sign": {"agree": 2, "disagree": 0}, "on_each_pair's_order": {"agree": 1, "disagree": 0}}, "HSE06-D3(BJ) against r²SCAN+rVV10": {"on_each_member's_sign": {"agree": 2, "disagree": 0}, "on_each_pair's_order": {"agree": 1, "disagree": 0}, "mean_difference": -0.045, "mean_absolute_difference_as_percent_of_the_mean_size": 4.8, "mean_absolute_difference_in_changes_between_members_as_percent_of_their_mean_size": 33.3}, "rev-vdW-DF2 against r²SCAN+rVV10": {"on_each_member's_sign": {"agree": 2, "disagree": 0}, "on_each_pair's_order": {"agree": 1, "disagree": 0}, "mean_difference": 0.15, "mean_absolute_difference_as_percent_of_the_mean_size": 15.9, "mean_absolute_difference_in_changes_between_members_as_percent_of_their_mean_size": 26.7}, "RPBE against r²SCAN+rVV10": {"on_each_member's_sign": {"agree": 2, "disagree": 0}, "on_each_pair's_order": {"agree": 1, "disagree": 0}, "mean_difference": 0.725, "mean_absolute_difference_as_percent_of_the_mean_size": 76.7, "mean_absolute_difference_in_changes_between_members_as_percent_of_their_mean_size": 60.0}, "ωB97M-V on a cluster against r²SCAN+rVV10": {"on_each_member's_sign": {"agree": 2, "disagree": 0}, "on_each_pair's_order": {"agree": 1, "disagree": 0}, "mean_difference": 0.19, "mean_absolute_difference_as_percent_of_the_mean_size": 20.1, "mean_absolute_difference_in_changes_between_members_as_percent_of_their_mean_size": 26.7}}}, {"quantity": "the reaction energy, in eV", "methods_and_checks": [{"for": ["(001)-2×1 with rebonded SB steps, at two neighbouring rebonded atoms at a step's foot (bare Si and bare Si)", "(001)-2×1 with unrebonded SB steps, at two neighbouring atoms of a step's edge (bare Si and bare Si)"], "about": "Plane-wave PAW DFT on slabs in the DFT code, with no zero-point terms. A learned potential proposed the structures, r²SCAN+rVV10 converged them, and any other method is a single point on those. This sort of step missed our check against measurements. Against the measured activation energy of acetylene's sticking on Si(001), with zero-point terms added and the lowest of our mechanisms, r²SCAN+rVV10 was 0.50 eV too low (311% of its size). On the same structures the error was 0.48 eV (302%) in HSE06-D3(BJ), 0.41 eV (255%) in rev-vdW-DF2, 0.01 eV (6%) in RPBE. An apparent activation energy of sticking is only a rough measure of the saddle's energy from the gas. RPBE has no dispersion term, so can put a state that dispersion binds, as it does a large adsorbed molecule, far too high. The methods' agreement is therefore also counted without it."}, {"for": ["(001)-2×1, at the two atoms of one dimer (bare Si and bare Si)", "(110), at two bonded surface atoms (bare Si and bare Si)"], "about": "Plane-wave PAW DFT on slabs in the DFT code, with no zero-point terms. A learned potential proposed the structures, r²SCAN+rVV10 converged them, and any other method is a single point on those. This sort of step missed our check against measurements. Against the measured activation energy of acetylene's sticking on Si(001), with zero-point terms added and the lowest of our mechanisms, r²SCAN+rVV10 was 0.50 eV too low (311% of its size). On the same structures the error was 0.48 eV (302%) in HSE06-D3(BJ), 0.41 eV (255%) in rev-vdW-DF2, 0.01 eV (6%) in RPBE. An apparent activation energy of sticking is only a rough measure of the saddle's energy from the gas. RPBE has no dispersion term, so can put a state that dispersion binds, as it does a large adsorbed molecule, far too high. The methods' agreement is therefore also counted without it. A value “on a cluster” is a hybrid's on the slab, corrected to the named method on a cluster that is cut from it, and so isn't independent of that hybrid's."}], "members": [{"member": "(001)-2×1 with rebonded SB steps, at two neighbouring rebonded atoms at a step's foot (bare Si and bare Si)", "note": "Other bonds changed too, so its value isn't this step's."}, {"member": "(001)-2×1 with unrebonded SB steps, at two neighbouring atoms of a step's edge (bare Si and bare Si)", "note": "Its own record lists a doubt.", "r²SCAN+rVV10": -1.8, "HSE06-D3(BJ)": -1.95, "rev-vdW-DF2": -1.66, "RPBE": -0.82}, {"member": "(001)-2×1, at the two atoms of one dimer (bare Si and bare Si)", "note": "Its own record lists a doubt. In its adsorbed state a bond of the gas is already over 20% longer.", "r²SCAN+rVV10": -1.91, "HSE06-D3(BJ)": -1.95, "rev-vdW-DF2": -1.49, "RPBE": -0.94, "ωB97M-V on a cluster": -1.65}, {"member": "(110), at two bonded surface atoms (bare Si and bare Si)", "note": "Its own record lists a doubt. Its barrier counts from a state that already has one of the new bonds, so its saddle is only the later part's.", "r²SCAN+rVV10": -1.55, "CCSD(T) on a cluster": -1.41, "HSE06-D3(BJ)": -1.57, "rev-vdW-DF2": -1.13, "RPBE": -0.6, "ωB97M-V on a cluster": -1.26}], "agreement": {"margin": 0.03, "all methods but RPBE and ωB97M-V on a cluster and CCSD(T) on a cluster": {"on_each_member's_sign": {"agree": 3, "disagree": 0}, "on_each_pair's_order": {"agree": 2, "disagree": 1}}, "all methods": {"on_each_member's_sign": {"agree": 3, "disagree": 0}, "on_each_pair's_order": {"agree": 2, "disagree": 1}}, "HSE06-D3(BJ) against r²SCAN+rVV10": {"on_each_member's_sign": {"agree": 3, "disagree": 0}, "on_each_pair's_order": {"agree": 2, "disagree": 0, "too_close_to_tell": 1}, "mean_difference": -0.07, "mean_absolute_difference_as_percent_of_the_mean_size": 4.0, "mean_absolute_difference_in_changes_between_members_as_percent_of_their_mean_size": 36.1}, "rev-vdW-DF2 against r²SCAN+rVV10": {"on_each_member's_sign": {"agree": 3, "disagree": 0}, "on_each_pair's_order": {"agree": 2, "disagree": 1}, "mean_difference": 0.327, "mean_absolute_difference_as_percent_of_the_mean_size": 18.6, "mean_absolute_difference_in_changes_between_members_as_percent_of_their_mean_size": 77.8}, "RPBE against r²SCAN+rVV10": {"on_each_member's_sign": {"agree": 3, "disagree": 0}, "on_each_pair's_order": {"agree": 3, "disagree": 0}, "mean_difference": 0.967, "mean_absolute_difference_as_percent_of_the_mean_size": 55.1, "mean_absolute_difference_in_changes_between_members_as_percent_of_their_mean_size": 8.3}, "ωB97M-V on a cluster against r²SCAN+rVV10": {"on_each_member's_sign": {"agree": 2, "disagree": 0}, "on_each_pair's_order": {"agree": 1, "disagree": 0}, "mean_difference": 0.275, "mean_absolute_difference_as_percent_of_the_mean_size": 15.9, "mean_absolute_difference_in_changes_between_members_as_percent_of_their_mean_size": 8.3}}}]}